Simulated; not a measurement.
{"formula": "Pd2AuAl2", "space_group": "P4/mbm", "property": "electric field gradients and quadrupole couplings", "method": {"name": "r²SCAN", "program": "our DFT code", "known_error": "These runs use's own PAW data, which differ from the ground state's."}, "notes": ["The gradients are for atoms at rest. Vzz is the tensor's principal value of largest size. A coupling is the size of eQVzz/h, for the isotope's tabulated quadrupole moment Q (Stone, IAEA, INDC(NDS)-0833, 2021).", "Spin–orbit coupling is left out, which can move the gradients at and beside Au. In our tests it moved some heavy elements' by next to nothing, and Bi's in Bi₂Se₃ by over half."], "caution": "Some of these results are doubtful; see the notes after them.", "structure": {"cell": {"a": 7.287, "c": 2.87}, "sites": [["Pd", "4g", 0.1382, 0.6382, 0], ["Au", "2a", 0, 0, 0], ["Al", "4h", 0.3411, 0.8411, 0.5]], "relaxed_in": "r²SCAN", "starting_structure": "a calculated one from the Alexandria database"}, "values": {"sites": {"Pd": {"Vzz_1e21_V_per_m2": 2.14, "asymmetry": 0.43, "isotope": "105Pd", "quadrupole_coupling_size_MHz": 34.2, "highest_NQR_line_MHz": 9.94}, "Au": {"Vzz_1e21_V_per_m2": 9.81, "asymmetry": 0.0, "Vzz_axis": "along c (towards a neighbouring Au)", "isotope": "197Au", "quadrupole_coupling_size_MHz": 130, "highest_NQR_line_MHz": 64.9}, "Al": {"Vzz_1e21_V_per_m2": 2.51, "asymmetry": 0.83, "isotope": "27Al", "quadrupole_coupling_size_MHz": 8.91, "highest_NQR_line_MHz": 2.42}}}, "ground_state": {"method": "r²SCAN", "program": "our DFT code", "energy_above_hull_meV_per_atom": 74, "magnetic_order": "none"}, "notes_on_the_results": {"notes": ["At Au, a coarser mesh of k-points changes the gradient by 6%.", "By Löwdin's projections in our DFT code, Au's d orbitals hold 9.68 electrons, and dxy + dx²−y² − (dxz + dyz)/2 − dz² is −0.03, with z along the axis of Vzz. These counts move charge from anions to cations, so they compare only between sites with like neighbours, and to about 0.03 electron. A positive imbalance makes Vzz more positive, but uneven p orbitals, which aren't counted, often outweigh it.", "The gradient at Pd is what is left of large parts that cancel. In our repeats of gradients over 0.3 × 10²¹ V/m² that passed our other checks, our DFT code's and VASP's sizes differed by over a quarter at 3 of 36 sites of Pd.", "The gradient at Au is less sure than the known error says. Those of linear gold(I) were 11 to 38% too small, and those of square-planar gold(III) up to 1.9 mm/s off, most of all where the measured one is near zero.", "At Pd and Al, a coarser mesh of k-points may change the gradient by up to a quarter, or by 0.04 × 10²¹ V/m² where it is small.", "Where the asymmetry is near 1, Vzz's sign and axis say little."]}, "run_times": {"this_property": ["Our DFT code, r²SCAN single point with electric field gradients (10 atoms, 2,592 k-points): 61 s on 4 vCPUs (Intel Xeon).", "Our DFT code, r²SCAN single point with electric field gradients on a coarser k-mesh as a check (10 atoms, 1,274 k-points): 20 s on 4 vCPUs (Intel Xeon).", "Our DFT code, r²SCAN single point (10 atoms, 550 k-points): 29 s on 4 vCPUs (Intel Xeon).", "Together these used 7.3 vCPU-minutes."]}}